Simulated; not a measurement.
{"formula": "BiWO4", "space_group": "Cmcm", "property": "magnetic ground state among collinear orders", "method": {"name": "r²SCAN+U (U = 3 eV on W)", "program": "dft", "known_error": "On oxides and halides with a U in our tests, it told rightly whether a magnet has a net moment or is an antiferromagnet in 158 of 184, missed measured ordered moments by 0.3 μB on average, and gave an order to 10 of 11 that really have none. Its competing phases and elements may have used one too. Put on one zero, their energies agreed within 0.13 meV per atom in nine of ten, but about one magnetic run in fifty ended in another state."}, "notes": ["The moments are spins alone, and a site's is that within a sphere whose radius is about 0.4 of its atom's shortest bond. That holds only a third to three quarters of a 4d or 5d ion's spin.", "A label such as O1 counts that element's sites, in the structure's order.", "The values with spin–orbit coupling rest on a further run, with no atom moved and the spins started along c. All the others leave it out.", "The polarisation is averaged over about 0.1 eV.", "The magnetic orders were compared without spin–orbit coupling, which is strong on W, and can change which is lowest.", "A U can give moments to a compound with one d electron that really has none, as it does the metal SrVO₃, and VO₂, whose ions really pair."], "caution": "Some of these results are doubtful; see the notes after them.", "values": {"magnetic_order": "ferromagnetic", "kind_of_order_is_decided_in_this_method": false, "net_moment_μB_per_formula_unit": 1.0, "magnetisation_T": 0.14, "site_moments_μB": {"W": 0.5, "O1": -0.09, "O2": -0.06}, "spin_polarisation_at_fermi_level_percent": 100, "whole_band_gap_of_the_insulating_spin_eV": 3.0, "with_spin_orbit": {"sizes_of_spin_moments_μB": {"W": 0.46}, "net_spin_moment_μB_per_formula_unit": 0.91}, "without_it_on_the_same_k_points": {"sizes_of_spin_moments_μB": {"W": 0.51}, "net_spin_moment_μB_per_formula_unit": 1.0}, "list_of_orders": [{"order": "spins opposed in none of the W–W pairs at 3.78 Å, none at 3.88 Å and all at 6.09 Å", "energy_meV_per_magnetic_atom": -0.2}, {"order": "parallel spins", "energy_meV_per_magnetic_atom": 0}, {"order": "spins opposed in half of the W–W pairs at 3.78 Å, none at 3.88 Å and half at 6.09 Å (0.4 μB on W)", "energy_meV_per_magnetic_atom": 35}, {"order": "spins opposed in half of the W–W pairs at 3.78 Å, all at 3.88 Å and half at 6.09 Å (0.2 μB on W)", "energy_meV_per_magnetic_atom": 78}]}, "structure": {"cell": {"a": 3.875, "b": 15.218, "c": 5.591}, "sites": [["Bi", "4c", 0, 0.3079, 0.25], ["W", "4c", 0, 0.0838, 0.25], ["O", "4a", 0, 0, 0], ["O", "4c", 0, 0.5912, 0.25], ["O", "8f", 0, 0.1878, 0.0158]], "relaxed_in": "r²SCAN+U (U = 3 eV on W)", "starting_structure": "a calculated one from the Alexandria database"}, "ground_state": {"method": "r²SCAN+U", "program": "dft", "energy_above_hull_meV_per_atom": 41}, "notes_on_the_results": {"notes": ["By their coarse meshes of k-points, the list's energies can be several meV off.", "The magnetic order is undecided, since the lowest states are too close to rank with confidence. One of them has opposed spins and no net moment, and the values are for another. The pairs that O bridges at over 140° are W–O–W at 3.79 Å (180°) and 3.87 Å (173°).", "This is the lowest state found from nine collinear starts. The list's distances and energies, per W, are from rougher runs with fewer k-points, on the structure relaxed from parallel spins. With the full k-points, and relaxed only where that promised a gain, the best other state lies 1.5 meV per W higher. The list leaves out further states, from +78 up.", "The electrons with a U may settle in several states, and this is the lowest that a search found in this cell.", "It is a half-metal, with its gap in the minority spin.", "The crystal comes out as a metal with its U, which suits insulators: a U favours moments, and an order of charges or orbitals that would open a gap can be missed.", "Spin–orbit coupling takes the ground state's density of states at the Fermi level from 0.08 to 0.10 per eV per atom."]}}